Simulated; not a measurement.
{"material": "GaN with Nd on 8.33% of the cation sites, stress-free", "series": ["GaN with 4 X on cation sites, in a cell of 48 formula units, stress-free: the element X changes", "GaN with n Nd on cation sites, in a cell of 48 formula units, stress-free: the number n changes"], "method": "Plane-wave PAW DFT in our DFT code, with static nuclei, in a neutral periodic cell of 48 formula units, Ga44Nd4N48. Structures were searched with the learned potential PET-MAD, which also proposed the steps, and relaxed on r²SCAN+rVV10's forces at the k-point (¼, ¼, ¼). Values in r²SCAN, PBEsol and LDA are each relaxed again in that functional, on its own lattice, and HSE06's are single points on the r²SCAN+rVV10 structures. Energies, gaps and charges are taken on four k-points that include Γ, after a search for lower electronic states, which also tries spin in the main method, and in the others if the gap is narrow. A gap is between the last filled and the first empty level there, a defect's included. The smooth cutoff is centred at 570 eV, or 510 eV in HSE06. The cell's size and c/a are free, and it keeps its hexagonal shape. The cations are in one fixed quasi-random arrangement. The 4f shell of Nd is held in the core. Coordinations are Hoppe's effective ones, with their weighted bond lengths. The dopants' and vacancies' sites aren't searched again in the reversed state, so it can differ in energy. Uniform reversal is a climbing elastic band on which the columns of atoms along c are held in step. The atoms are otherwise free. A barrier is its top over the starting state. That top wasn't tested for a second unstable direction, so a lower way may lie beside it. The polarisation is half the charge that a reversal moves along c, by Berry phases. Those phases, and the images' and the reversed state's energies, are at (¼, ¼, ¼). The steepest slope is the field along c at which the band's own path would run downhill throughout. Nothing is relaxed in a field, so it only estimates the intrinsic coercive field. Real films switch by nuclei and moving walls, at lower fields. The free path holds no atoms, and its barrier depends on the cell's size. It was searched with PET-MAD, on which its way between the saddles rests. The other methods have only the saddle that is highest in the main one.", "known_errors": ["The checks against measurements give mean differences, for r²SCAN+rVV10 unless another method is named. Our marks were set beforehand. A value's is in brackets, and changes between compositions or stresses have to be within 50% of their size, with 80% going the right way.", "The polarisation, against the remanent one of AlScN, AlBN, AlYN, AlGdN, GaScN and ZnMgO films: 7% off on 15 values (mark 10%); the changes are 37% off; 6 of 6 go the right way. This met our marks.", "The steepest slope of a uniform reversal's energy against its polarisation, in stress-free cells, against alloy films' coercive fields: 4.0 times as large on 9 values (mark 50%). This missed our marks. In clamped AlScN it's 6 times. Films switch by nuclei and moving walls.", "That slope's relative changes, against those of coercive fields: the changes are 39% off; 12 of 14 go the right way. This met our marks.", "Barriers have no measured values. Other dopants weren't checked, nor the effects of vacancies.", "VASP's r²SCAN+rVV10 differs by 1% on 6 barriers (of 228 meV per formula unit on average).", "In undoped crystals, on 24 barriers (of 409 meV per formula unit on average), the differences from the RPA are 3% for r²SCAN+rVV10, 4% for r²SCAN, 8% for PBEsol, 4% for LDA and 2% for HSE06.", "The free path is searched twice, the second time harder, and the lower sound one is kept. ", "Our DFT code warns that the Berry phases' mesh is coarse, but 2×2×4 k-points changed 7 polarisations by 0.2% at most.", "Another quasi-random arrangement of the dopants changed 12 uniform barriers by 4% on average, and 19 meV per formula unit at most."], "starting_state": {"r²SCAN+rVV10": {"a_A": 3.242, "c_A": 5.236, "c_over_a": 1.615, "mean_u": 0.379, "least_and_most_buckling_of_a_column_A": [0.46, 0.7], "volume_per_cation_site_A3": 23.83, "by_element": {"Ga": {"coordination": 4.0, "bond_A": 1.954, "bader_charge_e": 1.65}, "Nd": {"coordination": 4.0, "bond_A": 2.282, "bader_charge_e": 1.89}, "N": {"coordination": 3.8, "bond_A": 1.961, "bader_charge_e": -1.67}}}, "gap_eV": {"r²SCAN+rVV10": 2.1, "HSE06": 3.0}}, "uniform_reversal": {"by the layered hexagonal structure": {"motion": "Each buckled layer flattens, and buckles the other way.", "barrier_meV_per_formula_unit": {"r²SCAN+rVV10": 431.6, "r²SCAN": 435.9, "PBEsol": 403.7, "LDA": 420.7, "HSE06": 431.3}, "polarisation_uC_per_cm2": {"r²SCAN+rVV10": 126.8, "r²SCAN": 126.1, "PBEsol": 126.3, "LDA": 128.9}, "steepest_slope_as_a_field_there_and_back_MV_per_cm": {"r²SCAN+rVV10": [36.6, 36.3], "r²SCAN": [34.8, 34.5], "PBEsol": [35.0, 34.7], "LDA": [36.8, 36.6]}, "reversed_state's_energy_meV_per_formula_unit": {"r²SCAN+rVV10": 0.9, "r²SCAN": 0.9, "PBEsol": 0.8, "LDA": 0.8}, "r²SCAN+rVV10": {"anions'_mean_travel_against_the_cations_A": 1.267, "effective_charge_of_an_anion_over_that_travel_e": -2.98, "images": {"charge_switched_uC_per_cm2": [0.0, 5.9, 16.4, 34.7, 61.2, 92.6, 126.7, 160.9, 192.5, 219.0, 237.4, 247.7, 253.5], "energy_meV_per_formula_unit": [0.0, 19.0, 75.6, 168.8, 288.6, 391.8, 432.1, 391.5, 287.6, 167.8, 75.2, 19.5, 0.9], "largest_force_left_eV_per_A": 0.03}}, "top": {"r²SCAN+rVV10": {"a_A": 3.373, "c_A": 4.776, "c_over_a": 1.416, "mean_u": 0.4999, "least_and_most_buckling_of_a_column_A": [-0.01, 0.01], "volume_per_cation_site_A3": 23.53, "by_element": {"Ga": {"coordination": 3.6, "bond_A": 1.951, "bader_charge_e": 1.68}, "Nd": {"coordination": 4.5, "bond_A": 2.299, "bader_charge_e": 1.89}, "N": {"coordination": 3.4, "bond_A": 1.955, "bader_charge_e": -1.7}}}, "gap_eV": {"r²SCAN+rVV10": 1.68, "HSE06": 2.46}}}}, "lowest_free_path_found": {"search": "PET-MAD relaxed 10 paths, towards 1 reversed state. The one that was kept, by its r²SCAN+rVV10 top, began as the route by the layered hexagonal structure, taken by single columns. It has 21 high summits in PET-MAD, of which r²SCAN+rVV10 refined 1.", "barrier_meV_per_formula_unit": {"r²SCAN+rVV10": 94.4, "r²SCAN": 88.0, "PBEsol": 88.6, "LDA": 95.3, "HSE06": 85.0}, "r²SCAN+rVV10": {"barrier_eV_per_cell": 4.53, "barrier_over_the_lowest_uniform_one": 0.22, "columns_at_the_top": {"under a fifth of the way": 10, "on their way": 1, "over four fifths of the way": 13}}, "top": {"r²SCAN+rVV10": {"a_A": 3.246, "c_A": 5.355, "c_over_a": 1.65, "mean_u": 0.5144, "least_and_most_buckling_of_a_column_A": [-0.74, 0.76], "volume_per_cation_site_A3": 24.42, "by_element": {"Ga": {"coordination": 3.9, "bond_A": 1.95, "bader_charge_e": 1.65}, "Nd": {"coordination": 4.1, "bond_A": 2.299, "bader_charge_e": 1.91}, "N": {"coordination": 3.7, "bond_A": 1.956, "bader_charge_e": -1.67}}}, "gap_eV": {"r²SCAN+rVV10": 1.97, "HSE06": 2.87}}}, "changes": {"from": "GaN, stress-free", "the barrier to uniform reversal by the layered hexagonal structure, in meV per formula unit": {"r²SCAN+rVV10": -58.6, "r²SCAN": -59.5, "PBEsol": -64.4, "LDA": -66.3, "HSE06": -58.4, "methods_agree_on_the_sign": "yes"}, "the barrier on the lowest free path found, in meV per formula unit": {"r²SCAN+rVV10": -31.8, "r²SCAN": -32.0, "PBEsol": -29.9, "LDA": -31.3, "HSE06": -31.4, "methods_agree_on_the_sign": "yes"}, "the polarisation that reverses by the layered hexagonal structure, in μC/cm²": {"r²SCAN+rVV10": -7.4, "r²SCAN": -7.4, "PBEsol": -7.4, "LDA": -7.7, "methods_agree_on_the_sign": "yes"}}, "r²SCAN+rVV10_structure_at_the_top_by_the_layered_hexagonal_structure": {"cell_A": [[10.119, 0.0, 0.0], [0.0, 11.684, 0.0], [0.0, 0.0, 9.552]], "fractional_positions": {"Ga": "0.9994 0.0024 0.9697; 0.1642 0.2512 0.9688; 0.0028 0.1675 0.2160; 0.1606 0.4173 0.2066; 0.9917 0.0019 0.4697; 0.1587 0.2525 0.4698; 0.9997 0.1677 0.7237; 0.1592 0.4173 0.7289; 0.9979 0.5002 0.9694; 0.1621 0.7509 0.9672; 0.0039 0.6667 0.2162; 0.1611 0.9155 0.2085; 0.9893 0.4988 0.4692; 0.1558 0.7524 0.4719; 0.9996 0.6642 0.7242; 0.1593 0.9163 0.7298; 0.3308 0.9994 0.9692; 0.5021 0.2430 0.9797; 0.3283 0.1694 0.2075; 0.5024 0.4083 0.2123; 0.5073 0.2463 0.4597; 0.3297 0.1625 0.7328; 0.3303 0.5022 0.9723; 0.4993 0.7527 0.9582; 0.3271 0.6751 0.2046; 0.4979 0.9231 0.2081; 0.5045 0.7538 0.4843; 0.3259 0.6748 0.7325; 0.5042 0.9180 0.7319; 0.6705 0.9988 0.9705; 0.8343 0.2474 0.9710; 0.6705 0.1628 0.2161; 0.8377 0.4078 0.2130; 0.6762 0.9988 0.4700; 0.8341 0.2479 0.4686; 0.6724 0.1571 0.7234; 0.8402 0.4137 0.7268; 0.6728 0.4975 0.9712; 0.8375 0.7525 0.9638; 0.8401 0.9220 0.2164; 0.6770 0.4961 0.4699; 0.8387 0.7528 0.4790; 0.6741 0.6702 0.7241; 0.8381 0.9175 0.7247", "Nd": "0.3315 0.9999 0.4700; 0.5034 0.4098 0.7258; 0.3274 0.5059 0.4606; 0.6666 0.6694 0.2209", "N": "0.0015 0.0063 0.2093; 0.1643 0.2513 0.2081; 0.9997 0.1639 0.4778; 0.1387 0.4095 0.4585; 0.0000 0.0025 0.7302; 0.1670 0.2521 0.7302; 0.9986 0.1679 0.9618; 0.1647 0.4175 0.9784; 0.9954 0.5025 0.2088; 0.1629 0.7497 0.2075; 0.9992 0.6608 0.4786; 0.1380 0.9089 0.4620; 0.9994 0.4986 0.7298; 0.1602 0.7541 0.7317; 0.9972 0.6659 0.9617; 0.1642 0.9171 0.9767; 0.3300 0.0034 0.2072; 0.4988 0.2424 0.2105; 0.3312 0.1936 0.4702; 0.5232 0.4075 0.4572; 0.3273 0.9954 0.7323; 0.5033 0.2193 0.7269; 0.3308 0.1666 0.9697; 0.4989 0.4137 0.9791; 0.3339 0.5039 0.2051; 0.4777 0.7653 0.2116; 0.3304 0.6979 0.4744; 0.5265 0.9108 0.4798; 0.3111 0.5114 0.7301; 0.5010 0.7492 0.7305; 0.3320 0.6695 0.9644; 0.5003 0.9199 0.9598; 0.6684 0.9964 0.2081; 0.8383 0.2447 0.2260; 0.6697 0.1613 0.4585; 0.8338 0.4127 0.4700; 0.6738 0.9959 0.7327; 0.8309 0.2481 0.7137; 0.6714 0.1653 0.9809; 0.8370 0.4106 0.9696; 0.6709 0.4774 0.2052; 0.8579 0.7630 0.2298; 0.6681 0.6626 0.4835; 0.8346 0.9179 0.4717; 0.6913 0.5092 0.7345; 0.8384 0.7541 0.7126; 0.6702 0.6697 0.9604; 0.8363 0.9155 0.9695"}}, "run_times": ["one route's r²SCAN+rVV10 relaxations and elastic bands in our DFT code, with starts and steps from PET-MAD (96 atoms): 1,623 s on 8 vCPUs (Intel Xeon).", "a search for paths with PET-MAD, and its r²SCAN+rVV10 saddles in our DFT code, 2 runs (96 atoms): 2,024 to 5,336 s each on 16 vCPUs (AMD EPYC, Intel Xeon).", "r²SCAN+rVV10 single points in our DFT code, with a search for lower electronic states and Bader charges (96 atoms): 1,725 s on 8 vCPUs (Intel Xeon).", "the phases, bands and saddle relaxed again in r²SCAN, in our DFT code, with steps from PET-MAD (96 atoms): 1,003 s on 8 vCPUs (AMD EPYC).", "r²SCAN single points in our DFT code, with a search for lower electronic states (96 atoms): 524 s on 8 vCPUs (Intel Xeon).", "the phases, bands and saddle relaxed again in PBEsol, in our DFT code, with steps from PET-MAD (96 atoms): 869 s on 8 vCPUs (Intel Xeon).", "PBEsol single points in our DFT code, with a search for lower electronic states (96 atoms): 387 s on 8 vCPUs (Intel Xeon).", "the phases, bands and saddle relaxed again in LDA, in our DFT code, with steps from PET-MAD (96 atoms): 1,034 s on 8 vCPUs (AMD EPYC).", "LDA single points in our DFT code, with a search for lower electronic states (96 atoms): 270 s on 8 vCPUs (Intel Xeon).", "HSE06 single points in our DFT code, with a search for lower electronic states (96 atoms): 3,567 s on 16 vCPUs (Intel Xeon).", "r²SCAN+rVV10 single points in our DFT code, with a search for lower electronic states and Berry phases (96 atoms): 519 s on 8 vCPUs (AMD EPYC 9755).", "r²SCAN single points in our DFT code, with a search for lower electronic states and Berry phases (96 atoms): 1,825 s on 8 vCPUs (Intel Xeon).", "PBEsol single points in our DFT code, with a search for lower electronic states and Berry phases (96 atoms): 295 s on 8 vCPUs (AMD EPYC).", "LDA single points in our DFT code, with a search for lower electronic states and Berry phases (96 atoms): 734 s on 8 vCPUs (Intel Xeon)."]}